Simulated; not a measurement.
{"formula": "Na2MnS3", "space_group": "C2/m", "property": "band gap", "method": {"name": "HSE06, without phonons or spin–orbit coupling", "program": "dft", "known_error": "In our tests on 44 magnetic insulators of 3d metals, HSE06 missed the measured gap, mostly an edge of absorption, by 0.7 eV on average, and was usually too wide."}, "notes": ["Coordinates of k are in the reciprocal axes of the conventional cell.", "The remaining notes are on the crystal's structure and ground state.", "r²SCAN can choose the wrong magnetic order, or give one to a crystal that really has none."], "values": {"band_gap_eV": 1.33, "gap_type": "indirect", "valence_top_at": "Γ", "conduction_bottom_at": "zone-boundary point k = (0, 1, 0.5)", "least_direct_gap_eV": 1.6, "least_direct_gap_at": "zone-boundary point k = (0, 1, 0.5)"}, "structure": {"cell": {"a": 6.344, "b": 11.012, "c": 6.825, "beta": 108.73}, "sites": [["Na", "2a", 0, 0, 0], ["Na", "2d", 0, 0.5, 0.5], ["Na", "4g", 0, 0.3462, 0], ["Mn", "4h", 0, 0.1678, 0.5], ["S", "4i", 0.1923, 0, 0.7037], ["S", "8j", 0.2406, 0.1899, 0.2967]], "relaxed_in": "r²SCAN", "starting_structure": "a calculated one from the Alexandria database"}, "ground_state": {"method": "r²SCAN", "program": "dft", "energy_above_hull_meV_per_atom": 12, "band_gap_eV": 1.07, "magnetic_order": "antiferromagnetic"}, "run_times": {"this_property": ["HSE06 single point with band energies (12 atoms, 36 k-points, bands at 5 k-points, spin-polarised): 24 s on 16 vCPUs (AMD EPYC).", "PBEsol+U single point (12 atoms, 18 k-points, spin-polarised): 12 s on 4 vCPUs (Intel Xeon).", "HSE06 single point (12 atoms, 36 k-points, spin-polarised): 48 s on 16 vCPUs (Intel Xeon).", "Together these used 20 vCPU-minutes."]}}